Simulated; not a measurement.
{"formula": "Hf3Zn3C", "space_group": "Fd-3m", "property": "relaxed structure and formation energy", "method": {"name": "r²SCAN", "program": "dft", "known_error": "On alloys and other crystals with few anions or none in our tests, it missed measured formation enthalpies by 0.05 eV per atom and volumes by 1.5% on average. Its competing phases and elements may have used any of our builds. Put on one zero, their energies agreed within 0.13 meV per atom in nine of ten, but about one magnetic run in fifty ended in another state."}, "notes": ["A learned potential took the relaxation's first steps, and DFT finished it. No distortion of lower symmetry was looked for, except any that an order of spins or orbitals brings, so the crystal may be unstable against one.", "The values with spin–orbit coupling rest on a further run, with no atom moved. All the others leave it out.", "The hull is built from a list of measured and predicted phases of these elements, in the same method. Most of those were relaxed by a learned potential and then loosely by DFT, which in a few left the potential's cell as it was.", "In our tests the cohesive energies of 22 transition metals missed by 0.4 eV per atom on average, and a compound carries its elements' errors in proportion.", "The states at the Fermi level are averaged over about 0.1 eV.", "A label such as Zn1 counts that element's sites, in the structure's order.", "Our list of phases has no other structure of this formula, so none was compared."], "values": {"formation_energy_eV_per_atom": -0.543, "energy_above_hull_meV_per_atom": 0, "cohesive_energy_eV_per_atom": 4.99, "band_gap_eV": 0.0, "states_at_fermi_level_per_eV_per_atom": 0.58, "unenhanced_sommerfeld_coefficient_mJ_per_K2_per_mol_of_atoms": 1.36, "density_g_per_cm3": 11.33, "volume_Å3_per_atom": 15.57, "magnetic_order": "none", "formation_energy_with_spin_orbit_eV_per_atom": -0.544, "band_gap_with_spin_orbit_eV": 0.0, "states_at_fermi_level_with_spin_orbit_per_eV_per_atom": 0.59, "dimensions_of_bonding": 3, "is_polar": false, "nearest_neighbours_Å": {"Hf–C": 2.27, "Zn–Zn": 2.59}, "neighbours": {"Hf": "2 C at 2.27 Å (140° apart), 6 Zn (2 at 2.89, 2 at 3.08 and 2 at 3.09 Å) and 8 Hf (4 at 3.18 and 4 at 3.23 Å)", "Zn1": "6 Zn at 2.59 Å and 6 Hf at 3.08 Å [icosahedron]", "Zn2": "6 Zn (3 at 2.59 and 3 at 2.76 Å) and 6 Hf (3 at 2.89 and 3 at 3.09 Å) [icosahedron]", "C": "6 Hf at 2.27 Å [CHf₆ octahedron]"}, "lowest_mixture_of_other_formulas": [{"formula": "HfZn2", "space_group": "Fd-3m", "share_of_atoms": 0.593, "formation_energy_eV_per_atom": -0.288, "structure_is_from": "the Materials Project"}, {"formula": "Hf6C5", "space_group": "C2/m", "share_of_atoms": 0.242, "formation_energy_eV_per_atom": -1.04, "structure_is_from": "Alexandria"}, {"formula": "Hf3ZnC", "space_group": "Cmcm", "share_of_atoms": 0.165, "formation_energy_eV_per_atom": -0.602, "structure_is_from": "Alexandria"}], "energy_above_that_mixture_meV_per_atom": -21}, "structure": {"origin_choice": 2, "cell": {"a": 12.036}, "sites": [["Hf", "48f", 0.4354, 0.125, 0.125], ["Zn", "16c", 0, 0, 0], ["Zn", "32e", 0.206, 0.206, 0.206], ["C", "16d", 0.5, 0.5, 0.5]], "relaxed_in": "r²SCAN", "before_relaxation": {"source": "a calculated one from the Materials Project", "space_group": "Fd-3m", "origin_choice": 2, "cell": {"a": 12.023}, "sites": [["Hf", "48f", 0.4355, 0.125, 0.125], ["Zn", "16c", 0, 0, 0], ["Zn", "32e", 0.2063, 0.2063, 0.2063], ["C", "16d", 0.5, 0.5, 0.5]]}}, "notes_on_the_results": {"notes": ["The formation energy is relative to hcp Hf, hcp Zn and graphite.", "The relaxed crystal is itself among the listed phases, one from the Materials Project, and the Materials Project or the COD lists a sample in its space group.", "No lower state came from starting with parallel or opposed spins."]}, "run_times": {"relaxation_and_ground_state": ["The learned potential PET-MAD, first guess at the structure, which DFT may not use (28 atoms): 13 s on 4 vCPUs (Intel Xeon).", "r²SCAN single point, 11 runs (28 atoms): from 16 s (3×3×3 k-mesh, spin-polarised) to 4.8 min (4×4×4 k-mesh, spin-polarised, light settings) on 4 vCPUs, summing to 15 min.", "r²SCAN single point (56 atoms, 32 k-points, spin-polarised, light settings): 48 s on 16 vCPUs (AMD EPYC).", "r²SCAN relaxation (28 atoms, 5×5×5 k-mesh, 5 steps): 40 s on 4 vCPUs (Intel Xeon 6975P-C).", "r²SCAN single point with band energies (28 atoms, 5×5×5 k-mesh, bands at 29 k-points): 30 s on 4 vCPUs (Intel Xeon 6975P-C).", "r²SCAN single point with density of states (28 atoms, 4×4×4 k-mesh, 8×8×8 k-mesh for the density of states): 10 s on 16 vCPUs (AMD EPYC).", "r²SCAN+SOC single point with density of states (28 atoms, 4×4×4 k-mesh, 8×8×8 k-mesh for the density of states): 36 s on 16 vCPUs (AMD EPYC).", "Together these used 90 vCPU-minutes."]}}